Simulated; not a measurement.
{"formula": "Pd6AuSn", "space_group": "P4/mmm", "property": "orbital make-up of the electronic states", "method": {"name": "r²SCAN, with Löwdin's projections of the states", "program": "our DFT code", "known_error": "In our tests on 61 crystals, our DFT code and VASP agreed within 0.05 eV on a centre and 1 point on a share nine times in ten, but another choice of orbitals often changes a share by 10 to 60% of itself, and typically moves a centre by 0.1 eV, or by 0.3 for an early metal's d and 0.7 for a metal's p."}, "notes": ["Our DFT code projects the states on free atoms' orbitals, made orthogonal by Löwdin's method, and our own script averages over energy, so counts and shares are approximate.", "A shell's centre is the mean energy of the middle 80% of its filled states, over all its element's atoms, and its marks are the means around their 10% and 90% points. Its count includes its share of the bonds, so a formally empty shell has one too.", "Energies are from the Fermi level, and states are counted down to −12 eV, or −17 for Sn 5s and Sn 5p. A shell may have gaps between its marks, so its centre is a mean and needn't be a level. Weight in a distant band can pull a mark far out, and the centre too.", "Densities of states are of both spins, and are converged to about 5%, except beside narrow peaks and in dips. Those at the Fermi level are averaged over about 0.1 eV, so beside a steep edge they take in its tail.", "The rest of the states lies in shells that aren't named, such as most elements' outer s, or in no orbital, as between the atoms. Most metals' empty p shells aren't projected on, so their neighbours' counts and shares take in part of that weight.", "These states are calculated without spin–orbit coupling, which would split Au 5d and Sn 5p."], "caution": "The crystal's structure or ground state is in some doubt; see the notes after the results.", "values": {"filled_shells": {"Pd 4d": {"electrons_per_atom": 9.4, "centre_eV": -2.49, "lower_mark_eV": -4.7, "upper_mark_eV": -0.7}, "Au 5d": {"electrons_per_atom": 9.7, "centre_eV": -4.14, "lower_mark_eV": -5.4, "upper_mark_eV": -1.5}, "Sn 5s": {"electrons_per_atom": 1.3, "centre_eV": -8.19, "lower_mark_eV": -9.5, "upper_mark_eV": -2.2}, "Sn 5p": {"electrons_per_atom": 2.4, "centre_eV": -4.24, "lower_mark_eV": -5.9, "upper_mark_eV": -1.4}}, "states_at_the_fermi_level_per_eV_per_atom": 0.69, "mean_states_per_eV_per_atom_in_ranges_from_the_fermi_level": {"−1.5 to 0 eV": 1.52, "−0.3 to 0 eV": 1.05, "0 to 0.3 eV": 0.5, "0 to 1.5 eV": 0.32}, "shares_at_the_fermi_level_percent": {"Pd 4d": 76, "Sn 5p": 4, "Au 5d": 4, "Sn 5s": 3, "the rest": 13}, "states_at_the_fermi_level_per_eV_per_atom_of_its_element": {"Pd 4d": 0.7, "Au 5d": 0.21, "Sn 5s": 0.16, "Sn 5p": 0.24}}, "structure": {"cell": {"a": 4.046, "c": 7.705}, "sites": [["Pd", "1a", 0, 0, 0], ["Pd", "1b", 0, 0, 0.5], ["Pd", "4i", 0, 0.5, 0.2526], ["Au", "1c", 0.5, 0.5, 0], ["Sn", "1d", 0.5, 0.5, 0.5]], "relaxed_in": "r²SCAN", "starting_structure": "a calculated one from the Alexandria database"}, "ground_state": {"method": "r²SCAN", "program": "our DFT code", "energy_above_hull_meV_per_atom": 18, "magnetic_order": "none"}, "notes_on_the_results": {"notes": ["Within 1.5 eV of the Fermi level the density of states, per eV and atom and averaged over about 0.1 eV, is highest (2.27) at the lower end of that range. Within 1.5 eV of the Fermi level it is lowest (0.19) at +1.05 eV.", "The remaining notes are on the crystal's structure and ground state.", "Another structure of this formula, one built by analogy with a form of Pd₆AuCd, in space group C2/m, lies 18 meV per atom below the crystal."]}, "run_times": {"this_property": ["Our DFT code, r²SCAN single point with density of states (8 atoms, 405 k-points, 2,304-point k-mesh for the density of states): 9 s on 16 vCPUs (AMD EPYC)."]}}